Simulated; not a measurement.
{"formula": "BiSbTe3", "space_group": "P2/m", "property": "point defect", "of": {"defect": "Cr on Bi's site"}, "method": {"name": "DD-RSH-CAM supercell at one k-point, with the atoms relaxed from where r²SCAN+rVV10 left them after a search in PBEsol, and corrected for its size, with r²SCAN+rVV10's changes of energy in a larger supercell of 100 atoms", "program": "Our DFT code for the hybrid's energies, with VASP 6.6.1 for the search and the defect's orbitals, our DFT code for the band gap and the permittivities, and pydefect 0.10.1 for the correction", "known_error": "Only four levels of V to Ni in semiconductors were checked, which were 0.5 eV from measured ones on average and up to 1.2; those tests had no larger supercell and no relaxation in the hybrid. This method failed a later check on impurities in Ge, which was that check's only host with a gap under 1 eV. It missed 3 of 7 measured levels, and we allowed at most a fifth. With each missed one put at a band edge, it was off by 30% of the gap on average, and a guess of mid-gap by 38%. That leaves out 23 more, which it hadn't settled or hadn't been run for. This method failed a later check on 3d metals on a host atom's site, though it would have passed without the cases in Ge. It missed 4 of 13 measured levels, and we allowed at most a fifth. With each missed one put at a band edge, it was off by 27% of the gap on average, and a guess of mid-gap by 28%. That leaves out 32 more, which it hadn't settled or hadn't been run for. Of the 8 in hosts other than Ge it missed 1, and was off by 19%, against that guess's 23%. Those checks against measurement, and any on this hybrid's levels in the notes, took its energies from VASP, and weren't repeated with our DFT code's, which are used here."}, "notes": ["Those differ slightly, which adds to the error of any difference between the runs, and can by itself fail a check.", "Where Cr has a partly filled d or f shell, its levels are less sure, since its starting structures and spins come from semilocal functionals, and a hybrid too can misplace such a shell.", "Only the nearest neighbours are listed, so longer bonds may be left out.", "The remaining notes are on the crystal's structure and ground state.", "The ground state's two gaps alone don't show whether spin–orbit coupling has inverted the bands.", "Without spin–orbit coupling, the gap in r²SCAN+rVV10 of a compound of Pb, Bi or Po can be far wider than the real one, as it is in PbTe and Bi₂Te₃.", "With spin–orbit coupling a gap in r²SCAN+rVV10 is usually too narrow, unless the bands are inverted, so it needn't be nearer the real one than the gap without."], "caution": "Some of these results are doubtful; see the notes after them.", "structure": {"cell": {"a": 7.521, "b": 4.338, "c": 10.715, "beta": 103.49}, "sites": [["Bi", "2m", 0.3964, 0, 0.1946], ["Sb", "2n", 0.1015, 0.5, 0.8087], ["Te", "1a", 0, 0, 0], ["Te", "1e", 0.5, 0.5, 0], ["Te", "2m", 0.207, 0, 0.6467], ["Te", "2n", 0.2762, 0.5, 0.3593]], "relaxed_in": "r²SCAN+rVV10", "starting_structure": "an ordered model of a disordered alloy, made by putting other elements into a structure from the Materials Project or the Crystallography Open Database and relaxing it with the learned potential PET-OMat"}, "values": {"host_band_gap_eV": 0.48, "stable_charges": [0, -1], "further_charges_may_be_stable": true, "transition_levels": [{"charges": "0/-1", "above_valence_band_eV": null, "below_conduction_band_eV": null}]}, "ground_state": {"method": "r²SCAN+rVV10", "program": "our DFT code", "energy_above_hull_meV_per_atom": 0, "magnetic_order": "none"}, "notes_on_the_results": {"notes": ["Charges from +3 to −1 were calculated, in a supercell of 50 atoms whose images lie 11.5 Å apart. There, at one mean-value k-point, away from Γ, VASP relaxed 41 defect structures with PBEsol, and then, with r²SCAN+rVV10, the best at each charge that the defect held. A relaxation stops, often at its first step in the second functional, once it is predicted to gain under 4 meV more in the first or 8 meV in the second, and that gain is counted. One that runs out of steps may have up to 50 meV left. The size correction (after Kumagai and Oba) uses a static permittivity of 23 to 154 by axis, from our DFT code's perturbation theory with r²SCAN. That functional gives this crystal a direct gap of only 0.49 eV, so the permittivity is a rough one, from a coarse k-mesh that avoids the points of high symmetry.", "VASP then relaxed the perfect cell and six of the defect's structures in DD-RSH-CAM, on the same lattice but without dispersion forces. The perfect cell's atoms moved by up to 0.01 Å, which gained 0.01 eV, and the defect's structures were given the same moves beforehand. The valence-band top is the perfect cell's highest level, moved by r²SCAN's step from its k-point to the true top, and the gap of 0.5 eV is DD-RSH-CAM's by our DFT code. These values leave out spin–orbit coupling, which narrows the ground state's gap by 0.37 eV. DD-RSH-CAM's share of exact exchange falls from 100% at short range to 3% at long range, which is the inverse of the crystal's electronic permittivity, and is half way between at 0.4 Å. Our DFT code then relaxed each of VASP's DD-RSH-CAM supercells further, with its own PAW files, starting from VASP's spins, and sought no other spin. The hybrid's structures, energies and forces, the potentials for its size corrections and the perfect cell's moves, gain and levels are all our DFT code's. VASP's runs give only the shapes and heights of the defect's orbitals, which decide whether a state counts, and the atoms' shares of the spin.", "With r²SCAN+rVV10, VASP also relaxed the states that are stable or nearly so in a larger supercell, of 100 atoms whose images lie 15.1 Å apart, and corrected them likewise. That changed their energies by +0.10 eV at 0 and +0.13 eV at −1. DD-RSH-CAM wasn't run in that cell, and its energies at those charges are given the same changes.", "As the Fermi level rises through the gap, the defect's charge goes from 0 to −1. (0/−1) isn't settled: at a charge of 0, a further hole may well be held like the one before it, but this method can't show by how much. It isn't known whether the defect can turn positive.", "Counting from the valence-band top, the study from r²SCAN+rVV10's energies, in HSE06's gap of 0.6 eV, has (0/−1) at 0.51 eV. That puts (0/−1) 0.12 eV below HSE06's conduction-band bottom.", "At a charge of −1, with four unpaired electrons and 93% of the atoms' spin on one Cr, it has 6 Te at 2.86 to 3.14 Å, where Bi had 6 Te at 3.06 to 3.23 Å.", "In DD-RSH-CAM some of the charge is in a band at a charge of +3 and +1, so those are left out.", "These further numbers aren't settled. By DD-RSH-CAM's own states, at +3, +1, 0 and −1, (0/−1) lies 0.05 eV inside the valence band.", "The functionals r²SCAN+rVV10, HSE06 and DD-RSH-CAM agree that this defect can turn negative (an acceptor level), and that it is stable at a charge of 0 and −1. A level counts here however deep it is, and needn't dope the crystal. Further charges may be stable in DD-RSH-CAM. The one level that can be compared is (0/−1): r²SCAN+rVV10 and HSE06 put it 81% and 55% of the way up their gaps, and differ by 26% of the gap. Levels that aren't settled in DD-RSH-CAM are left out of this comparison, and the functionals may differ more on those. These results aren't independent: each hybrid starts from r²SCAN+rVV10's structures and spins and tries no other charge, and r²SCAN+rVV10 takes HSE06's band edges.", "At least one of VASP's SCFs in the hybrid diverged. Our script discards such an SCF and tries again, with gentler mixing or else by direct minimisation (ALGO = All), which the inputs here may not show. A retry can fail too, or end in an electronic state that isn't the lowest."]}, "run_times": {"this_property": ["Our DFT code, r²SCAN DFPT permittivity and Born charges with their ground state (10 atoms, 120 k-points, further k-points of its own for the field's response): 3.1 min on 16 vCPUs (AMD EPYC).", "Our DFT code, RPA@r²SCAN dielectric matrix at one q-point with its ground state (10 atoms, 2 k-points, 1,418 empty bands, 150 eV screening cutoff): 35 s on 16 vCPUs (AMD EPYC).", "Our DFT code, DD-RSH-CAM single point (10 atoms, 50 k-points): 3.5 min on 16 vCPUs (AMD EPYC).", "Our DFT code, DD-RSH-CAM's screened stand-in single point with band energies (10 atoms, 50 k-points, bands at 8 k-points): 4.7 min on 16 vCPUs (AMD EPYC).", "Our DFT code, r²SCAN single point, 2 runs (10 atoms): 9 s (30 k-points) and 19 s (120 k-points) on 4 vCPUs (AMD EPYC).", "Our DFT code, r²SCAN single point with band energies (10 atoms, 72 k-points, bands at 124 k-points): 15 s on 16 vCPUs (AMD EPYC).", "Our DFT code, r²SCAN single point with band energies, 3 runs (10 atoms): from 14 s (70 k-points, bands at 4 k-points) to 20 s (72 k-points, bands at 33 k-points) on 4 vCPUs (AMD EPYC), summing to 49 s.", "Our DFT code, HSE06 single point with band energies (10 atoms, 50 k-points, bands at 7 k-points): 4.8 min on 16 vCPUs (AMD EPYC).", "Our DFT code, r²SCAN DFPT permittivity and Born charges with their ground state (10 atoms, 30 k-points): 2.0 min on 16 vCPUs (AMD EPYC).", "Our DFT code, r²SCAN DFPT Γ-point phonons with their ground state (10 atoms, 30 k-points): 6.3 min on 16 vCPUs (AMD EPYC).", "pydefect, finite-size charge corrections, 46 runs: 2 to 5 s each on 4 vCPUs (AMD EPYC), summing to 2.2 min.", "pydefect, finite-size charge corrections, 5 runs: 3 to 4 s each on 16 vCPUs (AMD EPYC), summing to 17 s.", "Our DFT code, DD-RSH-CAM single point of a supercell (50 atoms, 1 k-point): 2.6 min on 16 vCPUs (Intel Xeon).", "Our DFT code, DD-RSH-CAM further relaxation of a supercell's atoms, 7 runs (50 atoms, 1 k-point, 3 steps): from 4.2 min to 35 min (spin-polarised) on 16 vCPUs (Intel Xeon), summing to 73 min.", "Its runs, timed or not, include those on the perfect crystal, and the semilocal search for the defect's structures."]}}